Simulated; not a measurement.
{"formula": "Sr7ZrSi6O21", "space_group": "R-3", "property": "relaxed structure and formation energy", "method": {"name": "r²SCAN", "program": "dft", "known_error": "On oxides and halides in our tests, it missed measured formation enthalpies by 0.07 eV per atom and volumes by 1% on average. Its competing phases and elements may have used any of our builds. Put on one zero, their energies agreed within 0.13 meV per atom in nine of ten, but about one magnetic run in fifty ended in another state."}, "notes": ["A learned potential took the relaxation's first steps, and DFT finished it. No distortion of lower symmetry was looked for, except any that an order of spins or orbitals brings, so the crystal may be unstable against one.", "The hull is built from a list of measured and predicted phases of these elements, in the same method. Most of those were relaxed by a learned potential and then loosely by DFT, which in a few left the potential's cell as it was.", "In our tests the cohesive energies of 22 transition metals missed by 0.4 eV per atom on average, and a compound carries its elements' errors in proportion.", "A label such as Sr1 counts that element's sites, in the structure's order.", "Our list of phases has no other structure of this formula, so none was compared.", "The relaxed crystal is itself among the listed phases, one from the Materials Project.", "The gap in r²SCAN is typically 20 to 30% too narrow, by our tests."], "structure": {"cell": {"a": 13.467, "c": 9.712}, "sites": [["Sr", "3a", 0, 0, 0], ["Sr", "18f", 0.0284, 0.4522, 0.3222], ["Zr", "3b", 0, 0, 0.5], ["Si", "18f", 0.0553, 0.2198, 0.2612], ["O", "9e", 0.5, 0, 0], ["O", "18f", 0.0077, 0.8743, 0.6164], ["O", "18f", 0.0355, 0.7412, 0.7845], ["O", "18f", 0.073, 0.8909, 0.1394]], "relaxed_in": "r²SCAN", "before_relaxation": {"source": "a calculated one from the Materials Project", "space_group": "R-3", "cell": {"a": 13.611, "c": 9.858}, "sites": [["Sr", "3a", 0, 0, 0], ["Sr", "18f", 0.0251, 0.4515, 0.3231], ["Zr", "3b", 0, 0, 0.5], ["Si", "18f", 0.0551, 0.22, 0.262], ["O", "9e", 0.5, 0, 0], ["O", "18f", 0.0081, 0.8746, 0.6167], ["O", "18f", 0.0359, 0.7409, 0.7827], ["O", "18f", 0.0764, 0.8933, 0.1384]]}}, "values": {"formation_energy_eV_per_atom": -3.293, "energy_above_hull_meV_per_atom": 24, "cohesive_energy_eV_per_atom": 6.32, "band_gap_eV": 5.17, "gap_is_direct": true, "least_direct_gap_eV": 5.17, "density_g_per_cm3": 3.95, "volume_Å3_per_atom": 14.53, "magnetic_order": "none", "dimensions_of_bonding": 3, "is_polar": false, "nearest_neighbours_Å": {"Si–O": 1.6, "Zr–O": 2.08, "Sr–O": 2.43}, "neighbours": {"Sr1": "6 O at 2.53 Å [SrO₆ octahedron, angles 86 to 94°]", "Sr2": "7 O (5 at 2.43 to 2.66 and 2 at 3.00 to 3.16 Å) [1 more O at 3.26 Å]", "Zr": "6 O at 2.08 Å [ZrO₆ octahedron, angles 87 to 93°]", "Si": "4 O at 1.60 to 1.67 Å [SiO₄ tetrahedron, angles 105 to 116°]", "O1": "2 Si at 1.67 Å (180° apart) and 2 Sr at 3.00 Å", "O2": "1 Si at 1.63 Å, 1 Zr at 2.08 Å (Si–O–Zr 144°) and 1 Sr at 2.61 Å", "O3": "1 Si at 1.62 Å and 3 Sr (1 at 2.43, 1 at 2.52 and 1 at 2.66 Å)", "O4": "1 Si at 1.60 Å and 3 Sr (1 at 2.51, 1 at 2.53 and 1 at 3.16 Å)"}, "shortest_distances_of_other_pairs_Å": {"Sr–Si": 3.25, "Si–Si": 3.34, "Zr–Si": 3.53, "Sr–Sr": 3.89, "Sr–Zr": 3.95}, "lowest_mixture_of_other_formulas": [{"formula": "SrSiO3", "space_group": "C2/c", "share_of_atoms": 0.571, "formation_energy_eV_per_atom": -3.271, "structure_is_from": "the Materials Project"}, {"formula": "Sr3ZrSi2O9", "space_group": "P2_1/c", "share_of_atoms": 0.429, "formation_energy_eV_per_atom": -3.379, "structure_is_by_analogy": true}], "energy_above_that_mixture_meV_per_atom": 24}, "notes_on_the_results": {"notes": ["Through its 6 O, Sr1 shares corners with 12 Sr (Sr–O–Sr 117 to 121°) and 6 Si. Through its 7 O, Sr2 shares edges with 3 Sr and 3 Si, and corners with 5 Sr, 1 Zr and 2 Si. Through its 6 O, Zr shares corners with 6 Sr and 6 Si. Through its 4 O, Si shares edges with 3 Sr, and corners with 3 Sr, 1 Zr and 1 Si (Si–O–Si 180°).", "The formation energy is relative to fcc Sr (ferromagnetic in r²SCAN, unlike the real metal; the moments lower that metal by about 8 meV per Sr atom), ω-Zr (lower in r²SCAN than its usual form), diamond Si and O₂ molecules.", "No moments survive from a start with parallel spins.", "The band gap is direct, at Γ. The valence bands are as high at the zone-boundary point k = (0, 1, 0.5), to within 0.01 eV. Here k is in the reciprocal axes of the conventional cell."]}, "run_times": {"relaxation_and_ground_state": ["The learned potential PET-MAD, first guess at the structure, which DFT may not use (35 atoms): 24 s on 4 vCPUs (AMD EPYC).", "r²SCAN single point, 2 runs (35 atoms): 10 s (3×3×3 k-mesh, spin-polarised) and 18 s (100 k-points) on 16 vCPUs (AMD EPYC).", "r²SCAN relaxation (35 atoms, 3×3×3 k-mesh, 5 steps): 12 s on 16 vCPUs (AMD EPYC).", "r²SCAN single point with band energies, 2 runs (35 atoms, 3×3×3 k-mesh): 12 s (bands at 25 k-points) and 17 s (bands at 47 k-points) on 16 vCPUs (AMD EPYC).", "Together these used 20 vCPU-minutes."]}}